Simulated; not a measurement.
{"formula": "Sr2BiGaO6", "space_group": "I4/m", "property": "effective masses", "method": {"name": "r²SCAN without spin–orbit coupling or phonons, as the bare bands' conductivity masses, averaged over each edge's carriers at 300 K", "program": "The DFT code and BoltzTraP2 26.3.1"}, "notes": ["A carrier's mass is the harmonic mean over directions.", "The distance to the next band is the least at one k-point, among the states within 0.1 eV of the edge.", "Spin–orbit coupling on its heavy atoms can change the masses markedly.", "Coordinates of k are in the reciprocal axes of the conventional cell."], "caution": "Some of these results are doubtful; see the notes after them.", "structure": {"cell": {"a": 5.623, "c": 8.225}, "sites": [["Sr", "4d", 0, 0.5, 0.25], ["Bi", "2a", 0, 0, 0], ["Ga", "2b", 0, 0, 0.5], ["O", "4e", 0, 0, 0.2544], ["O", "8h", 0.2058, 0.3096, 0]], "relaxed_in": "r²SCAN", "starting_structure": "a calculated one from the Alexandria database"}, "values": {"electron_mass_mₑ": 0.35, "electron_masses_by_direction_mₑ": {"in the ab plane": 0.37, "along c": 0.32}, "electron_density_of_states_mass_mₑ": 0.34, "effective_density_of_conduction_states_at_300_K_per_cm3": 5e+18, "conduction_bottom_at": "Γ", "distance_to_the_next_conduction_band_eV": "over 5", "hole_mass_mₑ": 2.2, "hole_masses_by_direction_mₑ": {"in the ab plane": 3.5, "along c": 1.3}, "hole_density_of_states_mass_mₑ": 9.3, "effective_density_of_valence_states_at_300_K_per_cm3": 7.1e+20, "valence_top_at": "zone-boundary point k = (0, 0, 1)", "distance_to_the_next_valence_band_eV": 0.0}, "ground_state": {"method": "r²SCAN", "program": "dft", "energy_above_hull_meV_per_atom": 22, "magnetic_order": "none"}, "notes_on_the_results": {"notes": ["Electrons, whose edge lies at Γ: 0.37 mₑ in the ab plane and 0.32 along c, with a harmonic mean of 0.35. Their density-of-states mass, with all bands and valleys, is 0.34 mₑ. At the edge's own wavevector, the next band lies 5.15 eV higher. Among the states within 0.1 eV of the edge, that vertical distance falls to about 5.09 eV.", "The valence band comes within 0.02 eV of its top at Γ too.", "HSE06 puts a band edge in another valley, so the masses may differ from these.", "The gap of these bands, 1.00 eV, is well under HSE06's with spin–orbit coupling, 1.79, so their edges may be other states than the real ones, or have other shapes.", "The remaining notes are on the crystal's structure and ground state.", "At its size, the gap in r²SCAN is typically 20 to 40% too narrow, by our tests, and can be under half the real one."], "on_the_method": {"known_error": "These bands' gap is far from HSE06's, which our tests don't cover, and a light band's mass can then be off by a factor of two or more."}}, "run_times": {"this_property": ["r²SCAN single point with band energies, 3 runs (10 atoms, 6×6×6 k-mesh): from 9 s (bands at 1 k-point) to 14 s (bands at 59 k-points) on 4 vCPUs (AMD EPYC), summing to 34 s.", "r²SCAN single point with band energies, 4 runs (10 atoms, 6×6×6 k-mesh): from 7 s (bands at 320 k-points) to 12 s (bands at 288 k-points) on 16 vCPUs (AMD EPYC), summing to 38 s.", "BoltzTraP2, band interpolation and Boltzmann transport (10 atoms, 7 bands, 645 irreducible k-points): 40 s on 4 vCPUs (Intel Xeon).", "Together these used 15 vCPU-minutes."]}}